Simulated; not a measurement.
{"formula": "C12H16Cl4N2O6Pt", "space_group": "P-1", "property": "Bader charges", "method": {"name": "r²SCAN+rVV10, with Bader's analysis of the density", "program": "our DFT code", "known_error": "In our tests on over 100 crystals, our DFT code's and VASP's mean charges of an element differed by 0.01 e in the median, and by about 0.3 e at most, in perchlorates, where our DFT code's match a calculation with all the electrons."}, "notes": ["Sites are numbered by element in the order of the structure's list, and are given only where an element's atoms differ by 0.05 e or more.", "A Bader charge is not an oxidation state: in a salt it's usually smaller, and in an alloy it also counts how the atoms share the space.", "Our own script averages the atoms' charges, and gives any maximum of the density on a bond between two like atoms of a non-metal or metalloid to those atoms.", "The values leave out spin–orbit coupling.", "The remaining notes are on the crystal's structure and ground state.", "With spin–orbit coupling a gap in r²SCAN+rVV10 is usually too narrow, so it needn't be nearer the real one than the gap without."], "caution": "The crystal's structure or ground state is in some doubt; see the notes after the results.", "structure": {"cell": {"a": 6.902, "b": 8.415, "c": 8.721, "alpha": 86.2, "beta": 71.68, "gamma": 67.22}, "sites": [["N", "2i", 0.4519, 0.1724, 0.7872], ["H", "2i", 0.0428, 0.5508, 0.7943], ["H", "2i", 0.1737, 0.0477, 0.6028], ["H", "2i", 0.3118, 0.7279, 0.7107], ["H", "2i", 0.3538, 0.4075, 0.3749], ["H", "2i", 0.3818, 0.4137, 0.8831], ["H", "2i", 0.3466, 0.6874, 0.5293], ["H", "2i", 0.4098, 0.8809, 0.1753], ["H", "2i", 0.5121, 0.9319, 0.697], ["Pt", "1a", 0, 0, 0], ["C", "2i", 0.0884, 0.308, 0.6887], ["C", "2i", 0.1146, 0.6213, 0.3623], ["C", "2i", 0.1433, 0.414, 0.7691], ["C", "2i", 0.2178, 0.1322, 0.6614], ["C", "2i", 0.328, 0.3418, 0.8188], ["C", "2i", 0.4027, 0.0667, 0.7123], ["O", "2i", 0.1803, 0.7167, 0.4126], ["O", "2i", 0.2095, 0.4526, 0.3466], ["O", "2i", 0.4218, 0.6991, 0.6041], ["Cl", "2i", 0.1192, 0.1214, 0.1641], ["Cl", "2i", 0.2931, 0.7389, 0.9845]], "relaxed_in": "r²SCAN+rVV10", "starting_structure": "a measured one from the Crystallography Open Database"}, "values": {"mean_charges_e": {"N": -1.35, "H": 0.38, "Pt": 0.6, "C": 0.47, "O": -1.25, "Cl": -0.54}, "charges_of_unlike_sites_e": {"H1": 0.15, "H2": 0.14, "H3": 0.61, "H4": 0.67, "H5": 0.16, "H6": 0.65, "H7": 0.52, "H8": 0.15, "C1": 0.01, "C2": 1.73, "C3": 0.03, "C4": 0.04, "C5": 0.49, "C6": 0.51}, "mean_basin_volumes_Å3": {"N": 12.8, "H": 3.8, "Pt": 19.9, "C": 9.1, "O": 17.6, "Cl": 30.0}}, "ground_state": {"method": "r²SCAN+rVV10", "program": "our DFT code", "energy_above_hull_meV_per_atom": 157, "magnetic_order": "none"}, "notes_on_the_results": {"notes": ["The remaining notes are on the crystal's structure and ground state.", "In our tests on crystals of molecules, so narrow a gap in r²SCAN+rVV10 was typically 25 to 40% narrower than HSE06's."]}, "run_times": {"this_property": ["Our DFT code, r²SCAN+rVV10 single point with Bader charges (41 atoms, 96 k-points): 30 s on 16 vCPUs (AMD EPYC)."]}}